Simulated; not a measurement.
{"formula": "La3ReO8", "space_group": "Cmcm", "property": "orbital make-up of the electronic states", "method": {"name": "r²SCAN, with Löwdin's projections of the states", "program": "our DFT code", "known_error": "In our tests on 61 crystals, our DFT code and VASP agreed within 0.05 eV on a centre and 1 point on a share nine times in ten, but another choice of orbitals often changes a share by 10 to 60% of itself, and typically moves a centre by 0.1 eV, or by 0.3 for an early metal's d and 0.7 for a metal's p."}, "notes": ["Our DFT code projects the states on free atoms' orbitals, made orthogonal by Löwdin's method, and our own script averages over energy, so counts and shares are approximate.", "A shell's centre is the mean energy of the middle 80% of its filled states, over all its element's atoms, and its marks are the means around their 10% and 90% points. Its count includes its share of the bonds, so a formally empty shell has one too.", "What a shell has below the lowest energy that is counted, as in the 2s bands of N, O and F, is left out, so its count can be short.", "Energies are from the valence-band top, and states are counted down to −12 eV. A shell may have gaps between its marks, so its centre is a mean and needn't be a level. Weight in a distant band can pull a mark far out, and the centre too.", "The shares of the highest filled and the lowest empty state are means over any states that are degenerate with them. Those within 0.3 eV can differ, since a flatter band nearby can outweigh that state.", "The rest of the states lies in shells that aren't named, such as most elements' outer s, or in no orbital, as between the atoms. Most metals' empty p shells aren't projected on, so their neighbours' counts and shares take in part of that weight.", "The d shell of La is wide enough to take in part of the neighbours' states, so its weight in the filled states can be too high.", "The f shell of La is empty in the free atom, so its count is mixed in from other states, and its weight in the filled states depends much on the projection.", "r²SCAN puts the empty f levels of La too low, so their share of the lowest empty states can be too high.", "These states are calculated without spin–orbit coupling, which would split Re 5d.", "The remaining notes are on the crystal's structure and ground state.", "The gap in r²SCAN is typically 20 to 30% too narrow, by our tests."], "structure": {"cell": {"a": 8.69, "b": 12.465, "c": 6.23}, "sites": [["La", "4c", 0, 0.1027, 0.25], ["La", "8g", 0.2238, 0.3847, 0.25], ["Re", "4c", 0, 0.6803, 0.25], ["O", "4c", 0, 0.5345, 0.25], ["O", "4c", 0, 0.8365, 0.25], ["O", "8e", 0.1641, 0, 0], ["O", "8f", 0, 0.3042, 0.0472], ["O", "8g", 0.217, 0.6877, 0.25]], "relaxed_in": "r²SCAN", "starting_structure": "a calculated one from the Materials Project"}, "values": {"filled_shells": {"La 5d": {"electrons_per_atom": 1.1, "centre_eV": -2.12, "lower_mark_eV": -4.8, "upper_mark_eV": -0.7}, "La 4f": {"electrons_per_atom": 0.2, "centre_eV": -1.2, "lower_mark_eV": -3.3, "upper_mark_eV": -0.3}, "Re 5d": {"electrons_per_atom": 3.8, "centre_eV": -5.02, "lower_mark_eV": -5.4, "upper_mark_eV": -4.1}, "O 2p": {"electrons_per_atom": 4.7, "centre_eV": -1.92, "lower_mark_eV": -4.9, "upper_mark_eV": -0.4}}, "shares_within_0.3_eV_of_the_valence_band_top_percent": {"O 2p": 91, "La 5d": 3, "La 4f": 2, "the rest": 3}, "shares_within_0.3_eV_of_the_conduction_band_bottom_percent": {"Re 5d": 53, "O 2p": 33, "La 5d": 8, "La 4f": 3, "the rest": 4}, "shares_of_the_highest_filled_state_percent": {"O 2p": 93, "La 5d": 3, "La 4f": 2, "the rest": 2}, "shares_of_the_lowest_empty_state_percent": {"Re 5d": 53, "O 2p": 32, "La 5d": 9, "La 4f": 3, "the rest": 3}}, "ground_state": {"method": "r²SCAN", "program": "our DFT code", "energy_above_hull_meV_per_atom": 17, "magnetic_order": "none"}, "notes_on_the_results": {"notes": ["The remaining notes are on the crystal's structure and ground state.", "The crystal's relaxation began in space group P2_1/m with 24 atoms in the primitive cell, and ended within 0.03 Å of the higher symmetry of space group Cmcm.", "The crystal lies 17 meV per atom above another structure of this formula, one built by analogy with a form of Pr₃ReO₈, in space group P2_1/c."]}, "run_times": {"this_property": ["Our DFT code, r²SCAN single point with density of states (24 atoms, 4×4×4 k-mesh, 576-point k-mesh for the density of states): 55 s on 16 vCPUs (AMD EPYC)."]}}